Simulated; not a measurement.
{"formula": "LiSnF3", "space_group": "R3m", "property": "orbital make-up of the electronic states", "method": {"name": "r²SCAN, with Löwdin's projections of the states", "program": "our DFT code", "known_error": "In our tests on 61 crystals, our DFT code and VASP agreed within 0.05 eV on a centre and 1 point on a share nine times in ten, but another choice of orbitals often changes a share by 10 to 60% of itself, and typically moves a centre by 0.1 eV, or by 0.3 for an early metal's d and 0.7 for a metal's p."}, "notes": ["Our DFT code projects the states on free atoms' orbitals, made orthogonal by Löwdin's method, and our own script averages over energy, so counts and shares are approximate.", "A shell's centre is the mean energy of the middle 80% of its filled states, over all its element's atoms, and its marks are the means around their 10% and 90% points. Its count includes its share of the bonds, so a formally empty shell has one too.", "What a shell has below the lowest energy that is counted, as in the 2s bands of N, O and F, is left out, so its count can be short.", "Energies are from the valence-band top, and states are counted down to −12 eV, or −17 for Sn 5s. A shell may have gaps between its marks, so its centre is a mean and needn't be a level. Weight in a distant band can pull a mark far out, and the centre too.", "The shares of the highest filled and the lowest empty state are means over any states that are degenerate with them. Those within 0.3 eV can differ, since a flatter band nearby can outweigh that state.", "The rest of the states lies in shells that aren't named, such as most elements' outer s, or in no orbital, as between the atoms. Most metals' empty p shells aren't projected on, so their neighbours' counts and shares take in part of that weight.", "These states are calculated without spin–orbit coupling, which would split Sn 5p.", "The remaining notes are on the crystal's structure and ground state.", "The gap of a halide in r²SCAN is typically 25 to 35% too narrow, by our tests."], "values": {"filled_shells": {"Sn 5s": {"electrons_per_atom": 1.7, "centre_eV": -2.96, "lower_mark_eV": -6.6, "upper_mark_eV": -0.2}, "Sn 5p": {"electrons_per_atom": 0.9, "centre_eV": -3.15, "lower_mark_eV": -4.8, "upper_mark_eV": -0.2}, "F 2p": {"electrons_per_atom": 5.7, "centre_eV": -3.6, "lower_mark_eV": -5.3, "upper_mark_eV": -2.5}}, "shares_within_0.3_eV_of_the_valence_band_top_percent": {"Sn 5s": 49, "F 2p": 35, "Sn 5p": 14, "the rest": 1}, "shares_within_0.3_eV_of_the_conduction_band_bottom_percent": {"Sn 5p": 75, "F 2p": 8, "Sn 5s": 2, "the rest": 15}, "shares_of_the_highest_filled_state_percent": {"Sn 5s": 51, "F 2p": 33, "Sn 5p": 15, "the rest": 1}, "shares_of_the_lowest_empty_state_percent": {"Sn 5p": 75, "F 2p": 7, "Sn 5s": 1, "the rest": 16}}, "structure": {"cell": {"a": 5.704, "c": 7.127}, "sites": [["Li", "3a", 0, 0, 0], ["Sn", "3a", 0, 0, 0.4281], ["F", "9b", 0.1775, 0.8225, 0.8887]], "relaxed_in": "r²SCAN", "starting_structure": "a calculated one, made by putting other elements into a structure from the Materials Project or the Crystallography Open Database and relaxing it with the learned potential PET-OMat"}, "ground_state": {"method": "r²SCAN", "program": "our DFT code", "energy_above_hull_meV_per_atom": 17, "magnetic_order": "none"}, "run_times": {"this_property": ["Our DFT code, r²SCAN single point with density of states (5 atoms, 6×6×6 k-mesh, 14×14×14 k-mesh for the density of states): 27 s on 4 vCPUs (Intel Xeon)."]}}